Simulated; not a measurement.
{"formula": "RaInIO6", "space_group": "P312", "property": "refractive index and optical absorption", "method": {"name": "r²SCAN by independent particles, moved to HSE06's gap, without excitons, local fields, phonons or spin–orbit coupling", "program": "dft", "known_error": "In our tests on 54 crystals with direct gaps over 1.2 eV, it missed the refractive index measured below the gap by 3% on average, while Abbe numbers were about a quarter too high, and absorption near the edge was often only half the measured."}, "notes": ["If p, d or f levels of I form a band edge, spin–orbit coupling mixes them, which can brighten a weak or forbidden transition, though not one that parity forbids, and can shrink the spread between polarisations.", "The onsets share the error of HSE06's gap. In our tests on 31 oxides and halides of Zn, Cd, Ga, In, Ge, Sn or Sb, HSE06's gap was nearly always narrower than the measured one, by 0.55 eV on average.", "The remaining notes are on the crystal's structure and ground state.", "Nearly all the compounds of Ra from which the hull is built are copies of like elements' compounds, so a missing competing phase is likelier than usual.", "The gap in r²SCAN is typically 20 to 30% too narrow, by our tests."], "caution": "Some of these results are doubtful; see the notes after them.", "structure": {"cell": {"a": 5.458, "c": 5.866}, "sites": [["Ra", "1a", 0, 0, 0], ["In", "1d", "1/3", "2/3", 0.5], ["I", "1f", "2/3", "1/3", 0.5], ["O", "6l", 0.4, 0.0376, 0.6875]], "relaxed_in": "r²SCAN", "starting_structure": "a guess, made by putting other elements into another crystal's structure, with its cell estimated from like compounds, by learned potentials and a fit to DFT's volumes"}, "values": {"refractive_index_at_long_wavelengths": 1.79, "electronic_permittivity": 3.2, "refractive_index_at_589_nm": 1.82, "refractive_index_at_589_nm_by_polarisation": {"across c": 1.82, "along c": 1.8}, "birefringence_at_long_wavelengths": 0.021, "birefringence_at_589_nm": 0.022, "abbe_number": 41, "onset_of_direct_absorption_at_1_per_μm_eV": 4.69, "onset_above_band_gap_eV": 0.77, "onset_of_direct_absorption_at_10_per_μm_eV": 5.18, "direct_absorption_at_589_nm_per_μm": 0, "efficiency_of_an_ideal_solar_cell_0.5_μm_thick_by_direct_absorption_percent": 0.0}, "ground_state": {"method": "r²SCAN", "program": "dft", "energy_above_hull_meV_per_atom": 0, "magnetic_order": "none"}, "notes_on_the_results": {"notes": ["Every transition is moved up by 1.10 eV, which makes the least direct gap 3.97 eV, as in HSE06. The band gap in HSE06 is 3.91 eV, and without phonons nothing is absorbed between the two.", "The transition across r²SCAN's least direct gap, at Γ, is forbidden or nearly so: its Kane energy 2|p|²/m is under 0.01 eV. The first transition at that point whose mean Kane energy is 1 eV or more lies 0.88 eV higher.", "Direct absorption that is under 1 per μm, but can still matter in a thick piece, begins at the least direct gap of 3.97 eV.", "Some polarisation reaches 1 per μm at 4.51 eV, and at 4.82 eV all of them do, a spread of 0.31 eV. By axis, it is first reached at 4.82 eV across c and 4.51 eV along c.", "Up to 11 eV, the mean ε₂, smoothed by 0.1 eV, has peaks of 2.2 at 6.1 eV and 7.1 at 10.7 eV.", "Spin–orbit coupling, which is left out, narrows the least direct gap by 0.05 eV, and may move the onsets by as much."]}, "run_times": {"this_property": ["HSE06 single point with band energies (9 atoms, 81 k-points, bands at 5 k-points): 37 s on 16 vCPUs (Intel Xeon).", "r²SCAN single point with independent-particle optics, 2 runs (9 atoms, 5×5×5 k-mesh): 15 s (1 k-point for the optics, 21 empty bands) and 7.4 min (37 empty bands, k·p interpolation between the k-points) on 4 vCPUs (Intel Xeon).", "Together these used 41 vCPU-minutes."]}}